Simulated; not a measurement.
{"formula": "Y2ZnO4", "space_group": "C2/m", "property": "point defect", "of": {"defect": "interstitial H"}, "method": {"name": "r²SCAN supercell at one k-point, searched from several starting structures in PBEsol, corrected for its size, and set against HSE06's band edges", "program": "VASP 6.6.1, with our DFT code for the band edges and the permittivity, and pydefect 0.10.1 for the correction", "known_error": "Hydrogen's levels were 0.07 eV from measured ones on average in eight semiconductors, though in wide gaps it came out deep where a shallow state is also seen; formation energies were 0.5 eV off for Schottky and Frenkel pairs, nearly all in halides, and a like calculation of neutral oxygen vacancies was 0.8 eV off."}, "notes": ["Charges from +1 to −1 were calculated, in a supercell of 70 atoms whose images lie 9.7 Å apart. There, at one mean-value k-point, away from Γ, VASP relaxed eleven defect structures with PBEsol, and then, with r²SCAN, the best at each charge that the defect held. A relaxation stops, often at its first step in the second functional, once it is predicted to gain under 4 meV more in the first or 8 meV in the second, and that gain is counted. One that runs out of steps may have up to 50 meV left. The size correction (after Kumagai and Oba) uses a static permittivity of 11 to 25 by axis.", "Only its likeliest places were calculated, so a lower one may have been missed. Only the nearest neighbours are listed, so longer bonds may be left out. HSE06 often makes so wide a gap too narrow, by a few tenths of an eV or, in the widest, by over 2 eV, so levels may lie further from one edge or both than is given, and one just inside the true gap may be missed. The edges' error also passes into the formation energies of charged states, and of those with a shallow or localised carrier.", "The remaining notes are on the crystal's structure and ground state.", "The gap in r²SCAN is typically 20 to 30% too narrow, by our tests."], "caution": "Some of these results are doubtful; see the notes after them.", "values": {"host_band_gap_eV": 4.63, "stable_charges": [1, -1], "transition_levels": [{"charges": "+1/-1", "above_valence_band_eV": 2.73, "below_conduction_band_eV": 1.9}], "formation_energy_with_fermi_level_at_valence_band_top_eV": {"+1": -1.79, "-1": 3.68}, "formation_energy_with_fermi_level_in_mid_gap_eV": 0.52, "growth_for_these_energies": {"favours_the_defect": "most", "chemical_potentials_from_elements_at_0_K_eV": {"H": -0.71}, "in_equilibrium_with": ["H₂ gas at 1000 K and 1 bar"]}}, "structure": {"cell": {"a": 13.357, "b": 3.541, "c": 9.724, "beta": 121.08}, "sites": [["Y", "4i", 0.1132, 0, 0.4517], ["Y", "4i", 0.3433, 0, 0.1874], ["Zn", "4i", 0.349, 0, 0.7898], ["O", "4i", 0.0809, 0, 0.6544], ["O", "4i", 0.2548, 0, 0.3677], ["O", "4i", 0.298, 0, 0.9326], ["O", "4i", 0.4546, 0, 0.7211]], "relaxed_in": "r²SCAN", "starting_structure": "a guess, made by putting other elements into another crystal's structure, and relaxing or resizing it with learned potentials"}, "ground_state": {"method": "r²SCAN", "program": "our DFT code", "energy_above_hull_meV_per_atom": 63, "magnetic_order": "none"}, "notes_on_the_results": {"notes": ["Aligned by the mean electrostatic potential, HSE06's valence-band top lies 0.76 eV below r²SCAN's, and its conduction-band bottom 0.33 eV above r²SCAN's, whose gap is 3.53 eV with the supercell's settings. Unless it is said below, a deep level stays put while those edges move, so its depth changes by that edge's shift.", "The level (+1/−1) takes more than one electron at once (negative U), and there the charge 0 lies 0.92 eV higher with its electron self-trapped (and its self-interaction taken out).", "At a charge of +1, it has 1 O at 0.99 Å. At a charge of −1, it has 2 Zn at 1.76 Å, and 2 Zn atoms have moved 0.8 Å towards it.", "These further numbers aren't settled. The distortion that traps the electron costs 2.25 eV, so that its light would peak at 1.41 eV.", "With the Fermi level at the valence-band top, the formation energy is 1.86 eV at a charge of 0. By these runs that charge is never stable.", "H₂ is taken as no richer than at 1000 K and 1 bar, and all else is at 0 K. Steam and hydrogen's other gaseous compounds are counted only as solids at 0 K, so in a crystal that hydrogen reduces easily the true formation energy is higher. With the Fermi level less than 1.79 eV above the valence-band top, or less than 0.95 eV below the conduction-band bottom, its energy is below zero, so it would form until it had pushed the Fermi level back."]}, "run_times": {"this_property": ["Our DFT code, r²SCAN single point (14 atoms, 54 k-points): 9 s on 4 vCPUs (Intel Xeon).", "Our DFT code, HSE06 single point with band energies (14 atoms, 36 k-points, bands at 2 k-points): 43 s on 16 vCPUs (Intel Xeon).", "Our DFT code, r²SCAN single point with band energies (14 atoms, 108 k-points, bands at 4 k-points): 16 s on 4 vCPUs (Intel Xeon).", "Our DFT code, r²SCAN DFPT Γ-point phonons, permittivity and Born charges with their ground state (14 atoms, 54 k-points, further k-points of its own for the field's response): 34 s on 16 vCPUs (AMD EPYC).", "pydefect, finite-size charge corrections, 17 runs: 2 to 5 s each on 4 vCPUs, summing to 48 s.", "Its runs, timed or not, include those on the perfect crystal, and any on an element, but not those behind its hull of competing phases."]}}